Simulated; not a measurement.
{"formula": "La6CO5", "space_group": "C2/m", "property": "band gap", "method": {"name": "HSE06, without phonons or spin–orbit coupling", "program": "dft", "known_error": "In our tests HSE06 closed several narrow gaps, of up to 0.3 eV, and an optical one of 0.75 eV. A zero can also be false where the real crystal has a lower symmetry."}, "notes": ["The calculation keeps the crystal's symmetry, so it could miss a gap that needs orbitals or charges to order, or atoms to pair."], "structure": {"cell": {"a": 6.379, "b": 11.062, "c": 6.393, "beta": 109.57}, "sites": [["La", "4i", 0.2504, 0, 0.7514], ["La", "8j", 0.2491, 0.166, 0.2498], ["C", "2a", 0, 0, 0], ["O", "2d", 0, 0.5, 0.5], ["O", "4g", 0, 0.3323, 0], ["O", "4h", 0, 0.159, 0.5]], "relaxed_in": "r²SCAN", "starting_structure": "a guess, made by putting other elements into another crystal's structure, and relaxing or resizing it with learned potentials"}, "values": {"band_gap_eV": 0.0}, "ground_state": {"method": "r²SCAN", "program": "dft", "energy_above_hull_meV_per_atom": 0, "band_gap_eV": 0.0, "magnetic_order": "none"}, "run_times": {"this_property": ["HSE06 single point with band energies (12 atoms, 80 k-points, bands at 13 k-points): 4.5 min on 16 vCPUs (AMD EPYC)."]}}